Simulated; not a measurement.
{"material": "amorphous Sb₃₆Ge₃₄Te₃₀", "nominal_atomic_percent": {"Ge": 34.0, "Sb": 36.0, "Te": 30.0}, "how_its_cells_were_made": "A learned potential (a NEP) cooled 6 melts of about 100 atoms (starting temperature 1200 K) at 0.7 K/ps, under 0.3 GPa, and another, PET-MAD, annealed them. VASP, in r²SCAN+rVV10 without spin, then relaxed each glass's atoms and volume at 0 K. The melts were cooled under a load, which was chosen to bring six trial glasses near their measured densities. So fast a quench leaves more disorder than a real glass has, and the composition may really crystallise or unmix.", "cell": "Number 1 of 6. One cell's values scatter about the glass's.", "atoms_in_the_cell": {"Ge": 34, "Sb": 36, "Te": 30}, "structure": {"method": "A learned potential's quench, last relaxed in r²SCAN+rVV10 by our DFT code.", "cubic_cell_side_angstrom": 14.462, "positions_angstrom": {"Ge": [[9.37, 8.23, 9.04], [12.81, 13.22, 6.12], [9.7, 14.31, 14.03], [10.69, 3.45, 10.72], [12.61, 2.66, 12.09], [13.58, 6.74, 11.3], [8.38, 6.59, 10.71], [6.98, 4.75, 1.29], [13.31, 9.93, 9.4], [7.42, 9.89, 8.28], [8.6, 8.11, 1.71], [9.52, 1.27, 10.8], [3.94, 2.6, 9.46], [4.86, 13.56, 12.07], [10.14, 12.3, 8.99], [8.59, 4.45, 7.49], [6.34, 7.14, 1.45], [13.24, 0.46, 13.2], [11.2, 10.62, 3.3], [6.29, 10.09, 10.56], [0.02, 12.14, 1.18], [3.1, 4.7, 8.32], [7.51, 11.15, 14.08], [5.23, 10.24, 0.07], [1.72, 2.58, 3.0], [2.79, 6.34, 1.35], [11.44, 14.21, 10.07], [9.59, 5.07, 12.22], [4.86, 7.77, 14.03], [5.09, 5.11, 12.84], [13.09, 14.03, 2.29], [8.28, 4.74, 3.41], [8.02, 1.39, 12.87], [7.03, 5.05, 9.35]], "Sb": [[4.53, 0.72, 7.63], [2.62, 9.49, 3.88], [4.97, 6.57, 8.57], [9.29, 9.13, 13.75], [6.16, 1.1, 3.51], [7.54, 12.6, 8.28], [5.54, 0.33, 14.38], [0.75, 5.93, 8.91], [4.73, 12.1, 5.7], [14.21, 1.88, 8.19], [11.2, 4.44, 8.25], [8.56, 10.01, 3.55], [1.05, 7.27, 5.2], [3.42, 11.49, 13.06], [8.95, 3.53, 14.33], [13.08, 4.27, 14.25], [14.22, 4.38, 6.59], [1.8, 0.63, 6.49], [3.81, 2.65, 13.87], [9.1, 8.28, 5.78], [11.38, 6.74, 5.12], [0.29, 3.39, 10.75], [13.1, 9.02, 4.55], [3.62, 10.07, 10.58], [6.1, 3.22, 11.02], [3.22, 13.37, 1.27], [13.92, 12.7, 9.05], [8.34, 1.88, 6.61], [5.69, 2.7, 5.84], [13.45, 7.94, 1.82], [2.39, 1.54, 11.38], [1.19, 13.32, 11.29], [6.98, 8.14, 12.32], [7.36, 5.98, 5.61], [3.44, 12.73, 9.46], [1.66, 12.25, 7.21]], "Te": [[0.9, 5.41, 13.03], [4.6, 7.05, 3.45], [11.14, 13.22, 3.9], [0.53, 5.46, 2.66], [10.33, 6.12, 2.39], [13.92, 1.48, 3.92], [5.36, 9.48, 6.59], [4.94, 11.36, 2.48], [0.59, 11.69, 3.79], [7.41, 13.07, 5.41], [12.1, 10.66, 0.83], [7.29, 12.36, 11.7], [11.61, 1.03, 7.18], [1.3, 1.77, 0.46], [2.53, 4.36, 5.75], [9.17, 2.32, 3.71], [11.5, 6.53, 13.33], [0.05, 9.22, 11.72], [1.64, 8.92, 1.22], [3.64, 6.48, 11.09], [10.47, 10.16, 10.58], [11.87, 7.21, 8.37], [11.58, 1.24, 0.87], [3.33, 0.28, 3.77], [4.86, 3.45, 2.17], [7.33, 0.99, 9.31], [11.16, 11.18, 6.88], [1.34, 8.54, 7.78], [8.36, 12.89, 1.37], [11.47, 12.93, 12.56]]}}, "density": {"method": "The volume that VASP's r²SCAN+rVV10 gave after the learned potential's quench.", "known_error": "It was about 4% under the measured density in 32 chalcogenide glasses and films.", "g_per_cm3": 5.86}, "thermal_conductivity": {"method": "Calculated by the harmonic theory of Allen and Feldman, in r²SCAN+rVV10 without spin, by our plane-wave PAW DFT code. That relaxed the cell's atoms again at its volume, to 0.003 eV/Å, and found its force constants by perturbation theory, at 300 eV and Γ. They were interpolated to 4×4×4 wavevectors. The long-ranged forces of the Born charges are left out in this cell, where the filled and empty levels at that k-point, which may be a defect's, lie within 0.5 eV, and the levels there are smeared by 0.05 eV. A mode's diffusivity sums its couplings to the others by the heat flux, and we gave that sum's delta function a Gaussian's standard deviation of 0.33 meV, which is four spacings of the lower half of the modes. The modes have Bose–Einstein statistics, and the structure is frozen at every temperature. Anharmonicity, the long free paths of sound waves, any electrons' heat and a film's interfaces are left out.", "known_error": "It usually reads low, and it failed its check on changes. For about 35 chalcogenide glasses and films at room temperature, it gave a median of about 0.75 of the measured value, and 0.6 to 1.15 for eight in ten. Most bulk selenides read about 0.7, as did Ge₂Sb₂Te₅, the best-measured film, while one laboratory's films and two Te-rich glasses mostly read high. It followed the changes among bulk Ge–Ga–Se glasses, but among like tellurides it did worse than assuming none. Other temperatures are unchecked, and many such glasses soften or crystallise below 600 K.", "at_300_k_w_per_m_k": 0.172, "along_x_y_and_z_at_300_k_w_per_m_k": [0.165, 0.177, 0.176], "by_temperature_w_per_m_k": {"100 K": 0.161, "150 K": 0.168, "200 K": 0.17, "250 K": 0.172, "300 K": 0.172, "400 K": 0.173, "500 K": 0.174, "600 K": 0.174}}, "run_times": ["r²SCAN+rVV10 relaxation, perturbation theory and Allen–Feldman sums in our DFT code (100 atoms): 1,090 s on 16 vCPUs (AMD EPYC)."]}